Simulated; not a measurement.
{"formula": "CaMg2Au", "space_group": "Cmcm", "property": "dilute substitutional solute", "of": {"solute": "Sn"}, "method": {"name": "r²SCAN supercell, relaxed in a fixed cell and corrected for its strain", "program": "dft", "known_error": "In pure non-magnetic metals, plain r²SCAN missed 22 measured heats of solution by 0.13 eV on average and up to 0.5, 32 changes of volume by 0.6 Å³ and up to 3.8, with transition metals' the worst, and 18 bindings with a vacancy by 0.07 eV and up to 0.2, and all three heats at saturation were 0.3 to 0.7 eV too high; no compound was checked."}, "notes": ["One atom of Sn took the place of one of Au or Mg or Ca in a supercell of 48 atoms that repeats every 10.7 Å, and the atoms were relaxed in the fixed cell. Each of three unlike sites was calculated.", "The values leave out spin–orbit coupling."], "structure": {"cell": {"a": 4.343, "b": 10.653, "c": 8.259}, "sites": [["Ca", "4c", 0, 0.0566, 0.25], ["Mg", "8f", 0, 0.345, 0.0571], ["Au", "4c", 0, 0.7687, 0.25]], "relaxed_in": "r²SCAN", "starting_structure": "a calculated one from the Materials Cloud three-dimensional crystals database, as copied in the data set Massive Atomic Diversity"}, "values": {"replaces": "Au", "heat_of_solution_from_its_element_eV": -0.98, "chemical_potential_of_the_replaced_atom_for_that_heat_from_its_element_eV": -1.71, "heat_of_solution_at_saturation_eV": 0.58, "change_of_volume_Å3_per_solute_atom": 7.5}, "ground_state": {"method": "r²SCAN", "program": "dft", "energy_above_hull_meV_per_atom": 0, "magnetic_order": "none"}, "notes_on_the_results": {"notes": ["Its heat of solution on Au is −0.98 eV, counted from grey Sn (space group Fd-3m), so dissolving it gives off heat. That is for the growth of the host that favours the solute most, with a chemical potential, counted from the element at 0 K, of −1.71 eV for Au, in equilibrium with solid CaMg₂ from the Materials Project. The heat would be −0.60 eV on Mg and 0.50 eV on Ca, in the growth that favours each. So those differences needn't be site preferences. The Sn prefers the site of Au to that of Mg by 0.42 eV where the host is grown poorest in Au, and the site of Au to that of Mg by 0.25 eV where it is poorest in Mg or Ca. At saturation the heat on Au is 0.58 eV, with chemical potentials, counted from the elements at 0 K, of −1.56 eV for Sn and −1.71 eV for Au, in equilibrium with solid Mg₃Au from the Materials Project, solid CaMg₂ from the Materials Project and solid CaMgSn from the Materials Project. The higher the heat at saturation, the less dissolves. r²SCAN puts grey tin about 0.1 eV too low beside the metal, which raises a heat that is counted from it.", "With the Sn on Au, relaxing moves the nearest atoms: 6 Mg by 0.12 Å outwards on average; 3 Ca by 0.08 Å outwards on average. The Sn ends 0.07 Å off the site, and as nearest neighbours has 6 Mg at 2.93 Å and 3 Ca at 3.13 to 3.24 Å. By the cell's stress and the host's bulk modulus, each atom of Sn would swell the crystal by 7.5 Å³, or 31% of a mean atom's volume. This state has no moments, and no run started with one on the solute.", "On Mg the Sn would change the volume by −4.2 Å³, and has 3 Au at 2.93 Å, 4 Mg at 3.21 to 3.24 Å and 4 Ca at 3.39 Å. On Ca it would change the volume by −13.0 Å³, and has 3 Au at 3.02 to 3.16 Å and 10 Mg at 3.42 to 3.48 Å.", "No site between the atoms was calculated. Each cell was relaxed again after the Sn had been pushed 0.3 Å off its place, so that no symmetry could hold it. That gained no more than 0.02 eV. A lower form may still have been missed. Zero-point motion and the entropy of vibrations are left out."]}, "run_times": {"this_property": ["Choice of a supercell: 3 s on 16 vCPUs (AMD EPYC).", "r²SCAN single point (8 atoms, 864 k-points): 3.0 min on 4 vCPUs (Intel Xeon 6975P-C).", "r²SCAN single point, 5 runs: from 30 s (8 atoms, 864 k-points) to 2.5 min (48 atoms, 144 k-points) on 16 vCPUs (AMD EPYC), summing to 6.9 min.", "r²SCAN relaxation in a fixed cell, 9 runs (48 atoms, 16 k-points): from 32 s (4 steps) to 78 s (6 steps) on 16 vCPUs (AMD EPYC), summing to 7.0 min.", "Together these used 3.9 vCPU-hours.", "Its runs, timed or not, include those on the perfect crystal, but not any shared ones behind its elements' energies and its competing phases."]}}